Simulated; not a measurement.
{"step": "a step that breaks As12–H218 and O161–H219 and forms As9–H218 and As12–H219, which the search gave in place of As–H + H on an anion → bare As + H₂, in a cell of charge +1", "site": "a dangling bond on As, backed by three Ga", "place": "1.2 Å into the GaAs from interface 2, the lower (110) face of GaAs under HfO₂", "stack": "HfO₂ on GaAs(110)", "model": "The clean cell has 217 atoms and is 11.3 × 12.0 Å in the plane. It repeats 16 Å of GaAs and 11 Å of amorphous HfO₂, with no vacuum. The cell is a periodic stack of 16 Å of GaAs(110), at its own r²SCAN lattice in the plane, and 11 Å of amorphous HfO₂, of about 9.7 g/cm³. The channel's two faces have 10 As–Hf, 10 Ga–O, 2 Ga–H and 2 As–H bonds. The film has just enough oxygen to close every shell. The learned potentials NEP89 and PET-MAD melted the film and cooled it over about 160 ps, with restraints that kept the faces' chosen bonds, the layers and a small dipole, and kept it from crystallising. It was chosen from several such quenches for a clean gap and a weak field in the channel, in r²SCAN. r²SCAN made and undid 12 defects in it, to let it settle, and relaxed its atoms and its period. A real interface has many local structures, and this is only one model. Its faces' As was allowed to bond to the film's metal but not to O, which sets a large dipole. One As atom there is threefold. In HSE06 the film's bands, and probably its defects' levels with them, lie 1.1 eV lower against the channel than on a cation-terminated (001) face, and the barrier for electrons is 1.0 eV in place of 2.1.", "method": "Plane-wave PAW DFT in our DFT code, with waves that fade out about a cutoff of 510 eV and end at 561, the one k-point (¼, ¼, ¼) and 0.01 eV of Gaussian smearing. A model of springs sketched routes for this step, with its possible partners and the sides from which they meet. A learned potential followed those, and proposed 3 routes. The meta-GGA r²SCAN took a single point at each one's top, and relaxed the ends of each, with all atoms free in a fixed lattice. It ran a climbing-image nudged elastic band of five inner images on 1 of them. The screened hybrid HSE06 then relaxed that route's ends and band again. The values in the double range-separated hybrid HISS are single points on HSE06's structures. A charge's periodic images are removed by this study's own solution of Komsa and Pasquarello's model for layered dielectrics. A band edge is the bulk's in the same functional, lined up by the potential in its layer. Every functional's start, top and end were solved with a search for lower electronic states. This is one step at one site of one model, and another mechanism can be lower. The energies have no vibrations, tunnelling or temperature.", "known_errors": "Against 10 measured activation energies of H₂'s reaction with dangling bonds and of the H's loss, with zero-point terms, HSE06 was 0.35 eV off on average (16% of their size). That missed our marks, but beat predicting no change between like cases. The others' mean misses were: HISS 0.36 eV (17%), r²SCAN 0.39 eV (18%). At the Si and Ge of a channel, its barriers counted from H₂ in the gas were on average 0.33 eV too low (21%), and its energies to free an H atom 0.48 eV too high (18%). Some of the measured barriers count from H₂ dissolved in the oxide, which could move that first error by 0.1 eV (6%) either way. Those are all in Si, SiGe, SiC or SiO₂, and no other material's, passivant's or step's energy was checked. This stack's HSE06 barrier for holes from GaAs into amorphous HfO₂, as a mean over its interfaces, is 0.92 eV (38%) over the median of 3 laboratories' measurements, which span 0.8 eV. This stack's HSE06 barrier for electrons from the valence edge of GaAs into amorphous HfO₂, as a mean over its interfaces, is 1.04 eV (32%) under one laboratory's measurement. In 162 cases drawn at random, a wider search from another seed found a top over 0.1 eV lower in r²SCAN for 11, by up to 1.05 eV (65% of its barrier). In 124 cases, VASP's r²SCAN barrier on the same structures differed by 0.01 eV on average (0.9%). A site alone was relaxed once from the clean stack's structure, with no search for lower forms. ", "notes": ["The path was begun for the named step, so a more direct one between these ends can be much lower.", "In HSE06 the step between the relaxed ends differs from its name, as As9–H218 also forms and H218–H219 is parted at both ends.", "The two paths differ in whether As9–H218, As12–H219 and H218–H219 change, so some of the functionals' spread may come from that.", "HSE06's end relaxed to another structure than r²SCAN's, with an atom over 0.7 Å away, so their reaction energies and the barriers from there can't be compared.", "In HSE06, HISS and r²SCAN the end has a hole in the stack's own bands, or on atoms further from the site. Its energy then may depend on this thin cell, so no barrier or reaction energy uses it."], "conventions": "The reaction energy is the end's less the start's. Each is this route's own local minimum, with the reactants or the products side by side, and their lowest form can lie well under it. Atoms keep their numbers in the clean stack, but for added ones and the site's own H, which follow those, and z runs across the layers. Each near atom is given in one periodic image, so a bond may cross the cell's edge. An IAO charge is an atom's charge in our DFT code's intrinsic atomic orbitals. This thin cell's gap is wider than the bulk's, so it can hold a carrier on atoms that it would leave in a thick layer.", "bonds_in_HSE06": {"broken": ["As12–H218", "O161–H219"], "formed": ["As9–H218", "As12–H219"]}, "barrier_eV": {"HSE06": 1.59, "HISS": 1.77, "r²SCAN": 1.41}, "eV over the neutral dangling bond alone, H₂ in the gas and a hole at the valence edge of GaAs": {"start": {"HSE06": -0.66, "HISS": -0.91, "r²SCAN": -0.29}, "top": {"HSE06": 0.93, "HISS": 0.85, "r²SCAN": 1.12}}, "agreement_of_the_functionals": "The hybrids' path and the others' join different structures, so their values can't be compared.", "paths": {"HSE06": {"distance_along_it_angstrom": [0.0, 0.77, 1.62, 2.74, 3.64, 4.68, 5.66], "uncorrected_energy_eV": [0.0, 0.66, 1.59, 1.48, 1.31, -0.27, -0.56], "lengths_angstrom": {"As9–H218": [3.47, 3.31, 3.04, 2.5, 1.87, 1.52, 1.51], "As12–H218": [1.52, 1.6, 2.15, 2.74, 2.62, 3.34, 4.05], "As12–H219": [2.44, 2.16, 2.15, 2.28, 1.79, 1.5, 1.5], "O161–H219": [0.97, 1.12, 1.95, 2.59, 2.89, 2.41, 1.98], "H218–H219": [1.55, 1.19, 0.78, 0.77, 1.06, 2.46, 3.7]}}, "r²SCAN": {"distance_along_it_angstrom": [0.0, 0.48, 0.95, 1.46, 2.11, 2.88, 3.67], "uncorrected_energy_eV": [0.0, 0.07, 0.92, 1.41, 1.26, 1.12, 1.07], "lengths_angstrom": {"As12–H218": [1.52, 1.53, 1.67, 2.02, 2.53, 2.75, 2.86], "O161–H219": [0.97, 0.98, 1.25, 1.76, 2.09, 2.54, 2.98], "H218–H219": [1.56, 1.44, 1.06, 0.8, 0.75, 0.76, 0.77]}}}, "hydrogen's_vibrations_in_r²SCAN": {"moving_atoms_with_all_others_held": ["H218", "H219"], "harmonic_modes_per_cm": {"start": [381, 475, 693, 812, 2149, 3467], "top": ["449i", 279, 665, 698, 774, 3452], "end": [310, 464, 516, 609, 651, 3709]}, "zero_point_energy_to_add_eV": {"barrier": {"H": -0.131, "D": -0.093}, "reverse_barrier": {"H": -0.024, "D": -0.017}, "reaction_energy": {"H": -0.107, "D": -0.075}}}, "rates": {"about": "Estimates as (kT/h) exp(−barrier/kT), with any zero-point term above, and with no entropy or tunnelling. They are for atoms that already lie as at that end, so the supply of a reactant isn't in them. A barrier under 0.15 eV has none, nor has a path with no top between its ends, or an end that is held or that lies over a dip. The isotope ratio is from the harmonic partition functions of the modes above. An error of 0.1 eV is a factor of 18 at 125 °C, and of 6 at 400 °C.", "forward at 125 °C": {"log10_per_second": {"HSE06": -5.5, "HISS": -7.8, "r²SCAN": -3.3}, "rate_over_that_with_D_for_every_moving_H": 3.1}, "forward at 400 °C": {"log10_per_second": {"HSE06": 2.2, "HISS": 0.9, "r²SCAN": 3.6}, "rate_over_that_with_D_for_every_moving_H": 2.0}}, "electrons_in_HSE06": {"gap of GaAs, eV": 1.25, "start": {"iao_charges": {"H218": -0.02, "H219": 0.38, "As12": -0.06, "O161": -0.74}}, "top": {"iao_charges": {"H218": 0.04, "H219": 0.07, "As12": 0.15, "O161": -0.76}, "localised orbitals over the valence edge of GaAs": [{"eV": 0.26, "spin": "both", "filling": 0.0, "largest_shares": {"As12": 0.44, "H219": 0.07, "H218": 0.07}}]}, "end": {"iao_charges": {"H218": 0.01, "H219": 0.05, "As12": -0.04, "O161": -0.74}}}, "ends_in_HSE06": {"start": [{"atom": "H218", "bonds_angstrom": {"As12": 1.515}}, {"atom": "H219", "bonds_angstrom": {"O161": 0.967}}, {"atom": "As12", "bonds_angstrom": {"H218": 1.515, "Ga10": 2.486, "Ga21": 2.493, "Ga11": 2.496}, "bond_angles_degrees": [94.4, 99.7, 107.4, 115.7, 118.3, 119.4]}, {"atom": "O161", "bonds_angstrom": {"H219": 0.967, "Hf198": 2.087, "Hf170": 2.105}, "bond_angles_degrees": [108.6, 124.9, 125.3]}], "end": [{"atom": "H218", "bonds_angstrom": {"As9": 1.509}}, {"atom": "H219", "bonds_angstrom": {"As12": 1.497}}, {"atom": "As12", "bonds_angstrom": {"H219": 1.497, "Ga10": 2.432, "Ga11": 2.454, "Ga21": 2.482}, "bond_angles_degrees": [104.0, 105.5, 108.2, 108.3, 112.7, 117.1]}, {"atom": "O161", "bonds_angstrom": {"Hf198": 1.949, "Hf170": 1.977}, "bond_angles_degrees": [110.6]}]}, "near_atoms_in_HSE06_angstrom": {"start": {"H219": [-0.02, -1.15, -0.31], "H218": [0.46, 0.2, 0.26], "O161": [-0.17, -1.52, -1.19], "As12": [1.37, -0.15, 1.42], "O105": [-2.56, 1.17, -0.52], "O138": [-0.42, 1.45, -2.5], "Hf198": [-0.15, -0.45, -2.98], "Ga21": [-0.32, -0.28, 3.25], "Ga10": [2.77, 1.9, 1.2], "Hf177": [-3.46, -0.6, -1.17], "O106": [-2.83, -2.34, -0.42], "Ga11": [2.49, -2.37, 1.29], "O125": [-2.4, -0.34, -2.86], "As9": [1.07, 3.6, 0.69], "Hf170": [-0.14, -3.58, -1.64], "O126": [1.77, -0.89, -3.48], "O108": [4.03, 1.3, -0.22], "As7": [0.9, -4.17, 0.96], "O109": [3.73, -2.34, -0.26], "O158": [-0.15, -2.59, -3.56], "Ga19": [-0.14, 3.68, 2.89], "O153": [-1.37, 3.83, -2.33], "O146": [1.84, -3.85, -2.36], "O118": [-1.96, -4.14, -2.01], "O186": [1.95, 4.0, -2.8], "As22": [4.0, 1.74, 3.27], "H104": [-2.09, 5.52, -0.04], "Ga8": [2.24, 5.75, 0.8]}, "top, those over 0.1 Å from the start": {"H219": [0.0, 0.0, 0.0], "H218": [0.04, 0.73, 0.26], "As12": [1.48, -0.22, 1.55], "Ga11": [2.51, -2.47, 1.26], "Hf170": [-0.14, -3.45, -1.64]}, "end, those over 0.1 Å from the start": {"H219": [0.44, -0.28, 0.1], "H218": [0.36, 3.41, -0.11], "O161": [-0.28, -1.51, -1.28], "As12": [1.31, -0.26, 1.33], "Ga10": [2.78, 1.66, 1.18], "As9": [1.28, 3.65, 1.06], "Hf170": [-0.16, -3.45, -1.66], "O158": [-0.1, -2.62, -3.66], "Ga19": [-0.29, 3.66, 3.08], "Ga8": [2.29, 5.9, 0.8]}}, "run_times": ["r²SCAN relaxation in our DFT code (217 atoms): 143 s on 16 vCPUs (AMD EPYC).", "r²SCAN single point with a search for lower states in our DFT code, 5 runs (216 to 218 atoms): 229 to 1,023 s each on 32 vCPUs (AMD EPYC, Intel Xeon).", "sketches of the reaction's routes from a model of springs: 5 s on 2 vCPUs (AMD EPYC).", "searches for saddles and their ends with a learned potential, and not DFT (218 atoms): 26 s on one shared H100.", "r²SCAN single point in our DFT code, 3 runs (218 atoms): 187 to 292 s each on 16 vCPUs (Intel Xeon).", "r²SCAN relaxation of a reaction's end in our DFT code, 6 runs (218 atoms): 187 to 547 s each on 16 vCPUs (Intel Xeon, Intel Xeon 6975P-C).", "r²SCAN elastic band in our DFT code (218 atoms): 3,872 s on 32 vCPUs (Intel Xeon).", "r²SCAN relaxation of a reaction's end in our DFT code (216 atoms): 173 s on 32 vCPUs (Intel Xeon).", "HSE06 relaxation in our DFT code (217 atoms): 416 s on 32 vCPUs (AMD EPYC).", "HSE06 single point with a search for lower states in our DFT code, 4 runs (217 to 218 atoms): 73 to 84 s each on one H100.", "HSE06 relaxation of a reaction's end in our DFT code, 2 runs (218 atoms): 28 to 42 s each on one H100.", "HSE06 elastic band in our DFT code (218 atoms): 217 s on one H100.", "HSE06 relaxation of a reaction's end in our DFT code (216 atoms): 27 s on one H200.", "HSE06 single point with a search for lower states in our DFT code (216 atoms): 58 s on one H200.", "HISS single point with a search for lower states in our DFT code, 3 runs (218 atoms): 92 to 126 s each on one H100.", "HISS single point with a search for lower states in our DFT code, 2 runs (216 to 217 atoms): 81 to 97 s each on one H200.", "r²SCAN displacements of hydrogen in our DFT code, 3 runs (218 atoms): 1,122 to 2,577 s each on 16 vCPUs (AMD EPYC, Intel Xeon)."]}